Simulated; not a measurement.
{"formula": "LiThBiS", "space_group": "P4/nmm", "property": "relaxed structure and formation energy", "method": {"name": "r²SCAN", "program": "our DFT code", "known_error": "On compounds other than oxides and halides in our tests, it missed measured formation enthalpies by 0.06 eV per atom and volumes by 1.6% on average. Its competing phases and elements may have used any of our builds. Put on one zero, their energies agreed within 0.13 meV per atom in nine of ten, but about one magnetic run in fifty ended in another state."}, "notes": ["A learned potential took the relaxation's first steps, and DFT finished it. No distortion of lower symmetry was looked for, except any that an order of spins or orbitals brings, so the crystal may be unstable against one.", "The hull is built from a list of measured and predicted phases of these elements, in the same method. Most of those were relaxed by a learned potential and then loosely by DFT, which in a few left the potential's cell as it was.", "In our tests the cohesive energies of Th to Cm missed by up to 1 eV per atom.", "Without spin–orbit coupling, which lowers free atoms of Tl, Pb, Bi and Po, the cohesive energy is too high.", "The formation energy is relative to bcc Li, fcc Th, rhombohedral Bi and orthorhombic S₈.", "Our list of phases has no other structure of this formula, so none was compared.", "Thorium has no stable isotope, so this crystal is radioactive.", "Without spin–orbit coupling, the gap in r²SCAN of a compound of Pb, Bi or Po can be far wider than the real one, as it is in PbTe and Bi₂Te₃.", "With spin–orbit coupling a gap in r²SCAN is usually too narrow, so it needn't be nearer the real one than the gap without."], "caution": "Some of these results are doubtful; see the notes after them.", "structure": {"origin_choice": 2, "cell": {"a": 4.481, "c": 9.955}, "sites": [["Li", "2a", 0.75, 0.25, 0], ["Th", "2c", 0.25, 0.25, 0.3289], ["Bi", "2c", 0.25, 0.25, 0.8172], ["S", "2b", 0.75, 0.25, 0.5]], "relaxed_in": "r²SCAN", "before_relaxation": {"source": "a calculated one from the Alexandria database", "space_group": "P4/nmm", "origin_choice": 2, "cell": {"a": 4.491, "c": 9.908}, "sites": [["Li", "2a", 0.75, 0.25, 0], ["Th", "2c", 0.25, 0.25, 0.3284], ["Bi", "2c", 0.25, 0.25, 0.816], ["S", "2b", 0.75, 0.25, 0.5]]}}, "values": {"formation_energy_eV_per_atom": -1.318, "energy_above_hull_meV_per_atom": 36, "cohesive_energy_eV_per_atom": 4.51, "band_gap_eV": 0.42, "gap_is_direct": false, "least_direct_gap_eV": 0.44, "density_g_per_cm3": 7.98, "volume_Å3_per_atom": 24.98, "magnetic_order": "none", "formation_energy_with_spin_orbit_eV_per_atom": -1.306, "band_gap_with_spin_orbit_eV": 0.0, "states_at_fermi_level_with_spin_orbit_per_eV_per_atom": 0.006, "dimensions_of_bonding": 3, "is_polar": false, "nearest_neighbours_Å": {"Th–S": 2.81, "Li–Bi": 2.89}, "neighbours": {"Li": "4 Bi at 2.89 Å and 4 Li at 3.17 Å", "Th": "4 S at 2.81 Å and 4 Bi at 3.49 Å", "Bi": "4 Li at 2.89 Å and 4 Th at 3.49 Å", "S": "4 Th at 2.81 Å [STh₄ tetrahedron]"}, "shortest_distances_of_other_pairs_Å": {"Li–Th": 3.97}, "lowest_mixture_of_other_formulas": [{"formula": "Li2S", "space_group": "Fm-3m", "share_of_atoms": 0.375, "formation_energy_eV_per_atom": -1.511, "structure_is_from": "the Materials Project"}, {"formula": "Th3Bi4", "space_group": "I-43d", "share_of_atoms": 0.365, "formation_energy_eV_per_atom": -0.804, "structure_is_from": "the Materials Project"}, {"formula": "Th7S12", "space_group": "P-6", "share_of_atoms": 0.198, "formation_energy_eV_per_atom": -2.288, "structure_is_from": "the Materials Project"}, {"formula": "ThBi2", "space_group": "P4/nmm", "share_of_atoms": 0.062, "formation_energy_eV_per_atom": -0.675, "structure_is_from": "the Materials Project"}], "energy_above_that_mixture_meV_per_atom": 36}, "notes_on_the_results": {"notes": ["The values with spin–orbit coupling rest on a further run, with no atom moved. All the others leave it out. In our tests on ThN and ThTe, the coupling raised the formation energy by 0.01 eV per atom in our DFT code, but by 0.06 and 0.03 in VASP. The states at the Fermi level that it has with the coupling are averaged over about 0.1 eV, and the mesh of k-points doesn't resolve so few.", "With a gap as narrow as this crystal's, r²SCAN can put the wrong valley lowest, as it does in Ge.", "Through its 4 S, Th shares edges with 4 Th, and corners with 4 Th (Th–S–Th 106°). That count leaves out Li and Bi.", "No moments survive from a start with parallel spins.", "The band gap is indirect, from Γ to Z. The least direct gap lies at Γ.", "With spin–orbit coupling any gap is at most 0.02 eV."]}, "run_times": {"relaxation_and_ground_state": ["The learned potential PET-MAD, first guess at the structure, which DFT may not use (8 atoms): 12 s on 4 vCPUs (Intel Xeon).", "Our DFT code, r²SCAN single point, 4 runs (8 atoms): from 4 s (64 k-points) to 10 s (256 k-points) on 4 vCPUs (Intel Xeon), summing to 29 s.", "Our DFT code, r²SCAN relaxation (8 atoms, 100 k-points, 7 steps): 10 s on 4 vCPUs (Intel Xeon).", "Our DFT code, r²SCAN single point with band energies, 2 runs (8 atoms, 128 k-points): 5 s (bands at 6 k-points) and 11 s (bands at 72 k-points) on 4 vCPUs (Intel Xeon).", "Our DFT code, r²SCAN+SOC single point with band energies (8 atoms, 64 k-points, bands at 10 k-points): 12 s on 4 vCPUs (Intel Xeon).", "Our DFT code, r²SCAN+SOC single point with density of states (8 atoms, 147 k-points, 1,176-point k-mesh for the density of states): 65 s on 16 vCPUs (Intel Xeon).", "Together these used 23 vCPU-minutes."]}}